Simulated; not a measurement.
{"fragment": "C2H4", "formula": "C2H4", "face": "Rh(211)", "about": "Part of a network of reactions for the thermal atomic layer deposition of Rh on itself. The slab was cut from the crystal at rev-vdW-DF2's lattice (a = 3.811 Å), and is 8.4 Å thick, with its lowest 50% of atoms held. It has (111) terraces three atoms wide, between (100) steps. In rev-vdW-DF2's tests of this slab with Cl, CO and an adatom, a finer k-mesh than the energies' moved an energy of adsorption by up to 0.02 eV (1.3%), a wider cell (where the site was the same) by 0.006 eV (0.4%), and more held layers by 0.03 eV (1.7%), where the percentages are of those energies' mean size. The clean slab has no moment in rev-vdW-DF2, but r²SCAN+rVV10 has a magnetic state that is 2 meV an atom lower, which isn't used.", "method": "Plane-wave PAW DFT. rev-vdW-DF2 made the structures and vibrations, from starts that learned potentials proposed, and r²SCAN+rVV10, optB88-vdW and RPBE are single points on those structures. optB88-vdW is close kin to rev-vdW-DF2, so their agreement shows little, and RPBE has no dispersion, so it binds large fragments too weakly. A star marks what is adsorbed. Each fragment is alone in its cell on a clean face, where a film that grows is crowded and rough. Energies are electronic, with no zero-point energy unless they say so. The slab is Rh72, with its lowest 36 atoms held, in a cell of 1.07 nm² by 25 Å, with a dipole correction. Its k-mesh is 2×2 shifted for structures and 3×3 for energies, which are extrapolated from a Gaussian smearing of 0.2 eV. Each energy had a search for lower electronic states. rev-vdW-DF2's also tested for a magnet, and the other methods have spin only where it found one. Free molecules and solids were relaxed in rev-vdW-DF2 too, in cells and meshes of their own, and each method has one cutoff for them and the slab. Atoms count as bonded within 1.22 times the sum of their covalent radii plus 0.1 Å, and hollows of different stacking aren't told apart. Wavenumbers are with the slab held still, so by the reduced mass the stretch of a bond to one of its atoms is too low, by up to about half where that atom is much the lighter.", "search": "The learned potential PET-MAD relaxed 40 starts, which were made by docking it at random sites. It then tried 16 changes to the lowest. Another learned potential relaxed 96 more starts. DFT relaxed 5 of the proposed structures.", "known_errors": ["Against 9 binding energies of H, O and small molecules on Ru, Rh and Ir, derived from measurements, the mean absolute error was 0.33 eV (29% of the mean size) in rev-vdW-DF2, 0.49 (43%) in r²SCAN+rVV10, 0.33 (29%) in optB88-vdW and 0.29 (25%) in RPBE. In rev-vdW-DF2, all of them were too strong. RPBE's error is mostly that of NH₃ and two alkanes, which it binds too weakly or not at all. In rev-vdW-DF2, 7 differences between them of over 0.2 eV (0.61 on average) were 25% off, and 100% had the right sign. So rev-vdW-DF2 missed our pass mark (0.2 eV and 25%, with differences under 50% off and 85% right in sign). Trends between faces are barely tested. No measured case had a halogen, a precursor or a large ligand, or was on Mo or a compound.", "A random 75 early fragments were searched again, about three times as hard and from another seed. In rev-vdW-DF2 that found a state over 0.1 eV lower (3% of a mean formation energy) in 6 of them, by at most 0.8 eV. The larger ones among them had had about 50 to 65 starts on PET-MAD, where later ones have 112."], "adsorption_energy_eV": {"reaction": "C2H4(g) → C2H4*", "rev-vdW-DF2": -1.63, "r²SCAN+rVV10": -1.88, "optB88-vdW": -1.56, "RPBE": -0.93, "range": "0.95 eV, 63% of their mean size (0.32 eV without RPBE)", "signs": "agree"}, "formation_energy_eV": {"reaction": "2 CH4(g) → C2H4* + 2 H2(g)", "rev-vdW-DF2": 0.73, "r²SCAN+rVV10": 0.74, "optB88-vdW": 0.75, "RPBE": 1.5, "range": "0.77 eV, 83% of their mean size (0.02 eV without RPBE)", "signs": "agree"}, "desorption": {"about": "Whole, by detailed balance with an ideal gas, assuming that every collision sticks with no barrier, on 15 sites a nm². It may react sooner. The adsorbate's atoms vibrate harmonically on a rigid slab, with imaginary modes and those under 50 cm⁻¹ raised to that, which understates the entropy of what is loosely bound.", "°C": [200, 300, 400], "rev-vdW-DF2_zero_point_change_on_adsorbing_eV": 0.03, "free_energy_of_adsorption_at_10_Pa_eV": {"rev-vdW-DF2": [-0.45, -0.2, 0.03], "r²SCAN+rVV10": [-0.69, -0.45, -0.22], "optB88-vdW": [-0.38, -0.14, 0.1], "RPBE": [0.25, 0.49, 0.73]}, "log10_rate_constant_per_s": {"rev-vdW-DF2": [-0.6, 2.3, 4.4], "r²SCAN+rVV10": [-3.2, 0.2, 2.5], "optB88-vdW": [0.1, 2.9, 4.8], "RPBE": [6.9, 8.5, 9.6], "range": [10.1, 8.3, 7.1], "range_without_RPBE": [3.3, 2.7, 2.3]}}, "in_rev-vdW-DF2": {"bonded": "C to 2 Rh; C to 1 Rh", "bonds_to_the_slab_Å": {"C1–Rh(s)": [2.2, 2.38], "C4–Rh(s)": [2.11]}, "own_bonds_Å": {"C1–H2": 1.09, "C1–H3": 1.13, "C1–C4": 1.43, "C4–H5": 1.09, "C4–H6": 1.09}, "bader_charge_e": -0.1, "bader_charges_e": {"C1": -0.18, "H2": 0.05, "H3": 0.02, "C4": -0.09, "H5": 0.04, "H6": 0.05}, "work_function_eV": {"clean": 5.15, "with_it": 4.76}, "d_band_centre_of_the_bonded_atoms_when_clean_eV": -1.6, "largest_move_of_a_slab_atom_Å": 0.07, "wavenumbers_cm-1": "78 109 150 329 417 623 781 849 903 984 1146 1173 1348 1432 2628 3006 3067 3093", "poses_and_their_eV_above_it_on_the_structures_mesh": [["C to 2 Rh; C to 1 Rh", 0.0], ["C to 1 Rh; C to 2 Rh", 0.0], ["C to 1 Rh; C to 2 Rh", 0.02], ["C to 1 Rh (×2)", 0.02], ["C to 1 Rh (×2)", 0.16]], "structure_Å": "C1 0.00 0.00 1.87; H2 -0.63 -0.75 2.35; H3 -0.43 1.04 1.91; C4 1.42 -0.09 2.00; H5 1.85 -0.90 2.59; H6 2.03 0.81 1.91; Rh(s) -1.17 0.93 0.03; Rh(s) 0.95 -0.80 0.06"}, "run_times": ["a search for a fragment's poses with the learned potential PET-MAD (78 atoms): 132 s on 16 vCPUs (AMD EPYC).", "relaxations with a learned potential, and not DFT (78 atoms): 14 s on one shared H100.", "rev-vdW-DF2 relaxation of a slab, 6 runs (72 to 78 atoms): 34 to 470 s each on 16 vCPUs (AMD EPYC, Intel Xeon).", "rev-vdW-DF2 single point on a slab, with a search for lower electronic states, 3 runs (72 to 78 atoms): 25 to 367 s each on 16 vCPUs (AMD EPYC).", "r²SCAN+rVV10 single point on a slab, with a search for lower electronic states, 2 runs (72 to 78 atoms): 122 to 393 s each on 16 vCPUs (AMD EPYC, Intel Xeon).", "optB88-vdW single point on a slab, with a search for lower electronic states, 2 runs (72 to 78 atoms): 38 to 167 s each on 16 vCPUs (AMD EPYC, Intel Xeon).", "RPBE single point on a slab, with a search for lower electronic states, 2 runs (72 to 78 atoms): 29 to 52 s each on 16 vCPUs (AMD EPYC).", "rev-vdW-DF2 force constants of an adsorbate by finite differences in the DFT code (78 atoms): 1,328 s on 16 vCPUs (Intel Xeon)."]}